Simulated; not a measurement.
{"material": "amorphous Si₇₉Ti₁₃Al₈ oxide", "family": "silicate glasses and oxynitrides", "design": {"base": "Si", "second": "Al", "second_percent": 8, "third": "Ti", "third_percent": 13, "fourth": null, "fourth_percent": 0, "nitrogen": 0}, "nominal_atomic_percent": {"Al": 2.7, "O": 66.22, "Si": 26.69, "Ti": 4.39}, "method": "One cell of this glass, which learned potentials quenched from the melt and DFT then relaxed. One cell's values scatter about the glass's. Springs kept the hot anions from pairing. So fast a quench leaves more disorder than a real glass has, and the composition may really crystallise or unmix. VASP then calculated the cells in r²SCAN+rVV10 at one k-point, without spin. A learned potential proposes how the ions follow a strain or a field, and directions in which it slides are pinned. That can leave one cell's modulus a fifth too high. The moduli are Voigt's averages, an upper bound. Neighbours are counted within 1.32 times the cation's usual distance to its three nearest anions, and their means are over the cations. The mean bond length averages each kind of bond's median. The formation energy is from the elements' crystals and molecules, with no correction. The electrons' responses are plain r²SCAN's. The spectrum is of independent electrons on a finer mesh, with the empty bands raised by HSE06's shift. Tauc's line is fitted where α is 30,000 to 100,000 per cm, and no gap is given where it ends well below the cells' lowest transitions. The index is at 633 nm, from ε∞ in a finite field, with that spectrum's dispersion.", "check_against_measurements": {"summary": "Against measurements on dense films and bulk glasses of oxides and oxynitrides, this method's mean error, and its root-mean-square error in a change, were: density 1% low and 5% (45 cases); Young's modulus 18% low and 21% (29 cases); index 1% high and 3% (34 cases); dielectric constant κ 3% low and 37% (76 cases); Tauc gap 13% low and 23% (31 cases, and 1 with no value). Over amorphous materials of all sorts, they were 1% high and 2% for 50 bond lengths, and 1% high and 13% for 53 coordination numbers. No formation energy or thermal conductivity was compared.", "properties": {"density": {"bar": "met", "least_change_taken_as_resolved": "12%"}, "Young's modulus": {"bar": "missed, with an error in a change of 21% (23% among films), against a bar of 11% and 64% for predicting no change", "least_change_taken_as_resolved": "26%"}, "refractive index": {"bar": "missed, with an error in a change of 4.1% among films, against a bar of 3.5% and 19% for predicting no change", "least_change_taken_as_resolved": "7%"}, "dielectric constant κ": {"bar": "missed, with an error in a change of 37% (45% among films), against a bar of 15% and 90% for predicting no change", "least_change_taken_as_resolved": "57%"}, "Tauc gap": {"bar": "missed, with an error in a change of 23%, against a bar of 9% and 39% for predicting no change", "least_change_taken_as_resolved": "26%"}, "mean bond length": {"bar": "missed, with an error in a change of 2.7% among films, against a bar of 2% and 22% for predicting no change", "least_change_taken_as_resolved": "4%"}, "mean coordination number": {"bar": "missed, with an error in a change of 13% (15% among films), against a bar of 10% and 69% for predicting no change", "least_change_taken_as_resolved": "17%"}}}, "atoms_in_the_cell": {"Al": 2, "O": 65, "Si": 27, "Ti": 4}, "density_g_per_cm3": 2.264, "youngs_modulus_gpa": 55.211, "mean_coordination": 4.061, "mean_bond_length_angstrom": 1.659, "formation_energy_ev_per_atom": -2.981, "static_dielectric_constant": 4.383, "refractive_index": 1.524, "tauc_gap_ev": 4.835, "bulk_modulus_gpa": 36.536, "shear_modulus_gpa": 22.117, "electronic_dielectric_constant": 2.285, "hse06_gap_between_levels_at_gamma_ev": 4.063, "failures": [], "structure_from_the_learned_potential": {"cubic_cell_side_angstrom": 11.452, "positions_angstrom": {"Al": [[4.022, 11.08, 6.399], [0.777, 9.399, 10.161]], "O": [[2.627, 1.205, 8.926], [8.517, 2.154, 7.705], [1.969, 5.96, 8.453], [9.016, 10.977, 7.924], [1.086, 0.435, 4.433], [3.764, 6.07, 3.706], [2.445, 10.452, 6.174], [4.07, 0.134, 10.675], [5.387, 9.352, 10.215], [5.707, 6.942, 5.306], [6.482, 8.84, 2.859], [4.291, 10.556, 8.205], [8.943, 5.321, 10.603], [10.765, 8.201, 4.893], [1.103, 1.243, 6.824], [0.542, 1.023, 1.957], [2.184, 10.11, 9.576], [6.182, 11.196, 0.546], [10.852, 5.773, 8.632], [10.128, 3.394, 9.762], [9.019, 9.029, 2.962], [5.211, 6.953, 1.615], [4.808, 4.322, 5.372], [6.105, 1.983, 4.481], [8.751, 1.858, 4.336], [1.205, 9.086, 0.474], [9.881, 3.567, 5.902], [3.765, 1.36, 6.598], [2.219, 10.474, 2.491], [4.118, 5.155, 8.749], [9.942, 8.052, 0.128], [11.151, 2.889, 3.61], [3.965, 9.575, 0.87], [11.37, 10.3, 6.29], [7.874, 4.135, 1.228], [8.435, 8.779, 9.539], [10.441, 3.041, 1.088], [6.469, 4.383, 3.475], [7.319, 8.142, 0.463], [0.651, 5.712, 0.486], [2.682, 7.777, 2.113], [6.986, 0.437, 9.08], [11.2, 10.166, 3.078], [5.085, 10.004, 5.551], [2.324, 3.42, 7.834], [9.741, 8.571, 7.364], [3.187, 5.383, 1.189], [9.067, 4.453, 3.565], [2.239, 4.144, 10.518], [11.22, 7.606, 2.431], [7.734, 9.074, 5.185], [3.915, 7.883, 8.528], [0.661, 7.772, 7.2], [7.671, 6.465, 2.49], [7.257, 0.477, 6.247], [3.476, 6.337, 6.352], [7.255, 3.765, 5.999], [8.172, 1.906, 11.198], [1.491, 3.435, 1.592], [10.804, 9.975, 9.446], [8.684, 10.446, 11.42], [7.434, 11.198, 3.683], [8.645, 4.756, 7.955], [6.22, 8.727, 7.722], [0.696, 7.657, 9.919]], "Si": [[3.754, 6.541, 2.167], [4.485, 5.897, 5.132], [6.154, 3.577, 4.836], [2.651, 4.443, 9.016], [8.584, 3.555, 6.899], [3.539, 6.457, 7.931], [0.527, 6.86, 8.536], [0.161, 2.606, 2.069], [5.012, 9.093, 8.69], [0.892, 11.278, 2.973], [1.128, 11.319, 5.943], [9.726, 3.186, 4.33], [11.018, 8.723, 6.397], [4.942, 10.422, 11.381], [9.488, 9.6, 8.601], [2.473, 1.841, 7.444], [3.224, 11.264, 9.365], [6.694, 7.571, 1.845], [7.678, 9.605, 3.649], [9.644, 4.844, 9.239], [8.566, 8.842, 11.159], [7.906, 0.666, 7.744], [10.547, 8.735, 3.378], [1.871, 4.649, 0.607], [7.788, 4.844, 2.638], [7.404, 1.009, 4.701], [2.528, 9.26, 1.496]], "Ti": [[7.541, 0.334, 10.878], [9.109, 3.517, 11.41], [6.156, 8.635, 5.889], [0.049, 7.416, 0.671]]}}, "structure_relaxed_by_dft": {"cubic_cell_side_angstrom": 11.444, "positions_angstrom": {"Al": [[4.027, 11.063, 6.379], [0.785, 9.401, 10.152]], "O": [[2.681, 1.226, 8.898], [8.49, 2.162, 7.708], [1.975, 5.962, 8.443], [9.012, 10.983, 7.921], [1.122, 0.404, 4.443], [3.727, 6.041, 3.705], [2.446, 10.417, 6.215], [4.083, 0.125, 10.664], [5.427, 9.357, 10.186], [5.705, 6.94, 5.248], [6.476, 8.851, 2.863], [4.305, 10.552, 8.186], [8.937, 5.331, 10.635], [10.714, 8.174, 4.88], [1.091, 1.218, 6.837], [0.533, 1.008, 1.977], [2.181, 10.122, 9.553], [6.187, 11.166, 0.565], [10.862, 5.753, 8.671], [10.116, 3.388, 9.795], [9.019, 9.059, 2.929], [5.205, 6.937, 1.642], [4.8, 4.33, 5.396], [6.102, 2.001, 4.492], [8.753, 1.875, 4.357], [1.201, 9.075, 0.472], [9.882, 3.586, 5.922], [3.751, 1.354, 6.543], [2.257, 10.48, 2.462], [4.12, 5.144, 8.729], [9.938, 8.066, 0.099], [11.157, 2.894, 3.63], [3.966, 9.519, 0.823], [11.347, 10.27, 6.274], [7.853, 4.142, 1.249], [8.39, 8.803, 9.535], [10.388, 2.995, 1.129], [6.468, 4.406, 3.496], [7.308, 8.147, 0.474], [0.631, 5.691, 0.445], [2.671, 7.768, 2.119], [6.964, 0.428, 9.073], [11.249, 10.112, 3.078], [5.085, 9.992, 5.516], [2.312, 3.425, 7.8], [9.692, 8.56, 7.348], [3.166, 5.38, 1.177], [9.068, 4.465, 3.58], [2.236, 4.13, 10.492], [11.189, 7.565, 2.406], [7.751, 9.095, 5.17], [3.924, 7.883, 8.546], [0.627, 7.751, 7.189], [7.682, 6.482, 2.506], [7.248, 0.476, 6.242], [3.482, 6.369, 6.351], [7.258, 3.785, 6.006], [8.121, 1.916, 11.192], [1.467, 3.423, 1.57], [10.795, 9.932, 9.423], [8.69, 10.452, 11.429], [7.436, 11.217, 3.669], [8.642, 4.758, 7.985], [6.223, 8.714, 7.679], [0.723, 7.659, 9.912]], "Si": [[3.736, 6.525, 2.168], [4.47, 5.902, 5.125], [6.146, 3.593, 4.852], [2.653, 4.433, 8.99], [8.579, 3.568, 6.915], [3.549, 6.462, 7.934], [0.53, 6.853, 8.536], [0.153, 2.59, 2.083], [5.032, 9.092, 8.665], [0.922, 11.252, 2.977], [1.129, 11.281, 5.958], [9.732, 3.201, 4.348], [10.975, 8.698, 6.383], [4.952, 10.4, 11.367], [9.465, 9.594, 8.589], [2.474, 1.843, 7.412], [3.238, 11.263, 9.347], [6.684, 7.572, 1.856], [7.681, 9.623, 3.633], [9.64, 4.844, 9.272], [8.551, 8.849, 11.155], [7.89, 0.67, 7.743], [10.536, 8.707, 3.359], [1.857, 4.636, 0.585], [7.786, 4.862, 2.658], [7.401, 1.025, 4.701], [2.532, 9.243, 1.478]], "Ti": [[7.526, 0.325, 10.871], [9.081, 3.509, 11.43], [6.164, 8.628, 5.85], [0.042, 7.4, 0.649]]}}, "run_times": ["melt and quench on the learned potential PET-MAD-S 1.6 (with VASP's single points, to correct its pressure), 6 runs (98 to 103 atoms): 6,435 to 7,390 s each on 4 vCPUs (AMD EPYC).", "r²SCAN+rVV10 relaxation in VASP, 6 runs (98 to 103 atoms): 296 to 971 s each on 16 vCPUs (AMD EPYC, Intel Xeon).", "r²SCAN response to a field in VASP, 4 runs (98 to 103 atoms): 1,462 to 1,875 s each on 16 vCPUs (AMD EPYC, Intel Xeon).", "r²SCAN+rVV10 force constants in VASP, 4 runs (98 to 103 atoms): 387 to 2,026 s each on 16 vCPUs (AMD EPYC, Intel Xeon).", "r²SCAN+rVV10 elastic constants in VASP, 6 runs (98 to 103 atoms): 713 to 1,137 s each on 16 vCPUs (AMD EPYC, Intel Xeon).", "HSE06 levels in VASP, 4 runs (98 to 103 atoms): 127 to 187 s each on 16 vCPUs (AMD EPYC).", "r²SCAN optical spectrum in VASP, 4 runs (98 to 103 atoms): 452 to 799 s each on 16 vCPUs (AMD EPYC).", "r²SCAN response to a field in VASP (again, by damped steps, as the Born charges had missed their sum rule), 2 runs (98 atoms): 1,593 to 2,273 s each on 16 vCPUs (AMD EPYC, Intel Xeon)."]}